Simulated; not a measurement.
{"formula": "TlAgTe2", "space_group": "I-4m2", "property": "a calculation that gave no result", "of": "the paramagnet's gap, local moments and mass enhancement, from its d electrons' repulsion", "method": {"name": "DFT+DMFT, starting from the crystal as relaxed in r²SCAN+rVV10", "program": "Quantum ESPRESSO 7.5", "settings": {"double_counting": "fixed", "bands": "pbesol", "kelvin": 600, "anion_u": true}, "in_general": "Dynamical mean-field theory solves open d shells' density–density repulsion by quantum Monte Carlo, without magnetic order, spin–orbit coupling or correlations between atoms. It starts from DFT, with a fixed U lowering anions' p levels. U is from linear response (±0.5 eV), and J 70% of the atom's. Gaps are mostly within 1 eV of measurement (Fe₂O₃'s is nearly doubled), γ within about threefold. Some Mott insulators stay metallic. This calculation starts from PBEsol's bands. In our tests its gaps on r²SCAN's and PBEsol's bands differed by up to about 0.8 eV, either way. On r²SCAN's its γ was lower in 9 of 10 metals, typically by 15%, and so further below measurement in 8. On r²SCAN's bands over a third of the high-spin oxides of Mn, Fe and Co didn't settle, and so got no values. On PBEsol's, the fluoride MnF₂'s gap is 2 to 4 eV too narrow. Quantum ESPRESSO gives the bands and U. TRIQS gives the orbitals and lattice sums, and w2dynamics the Monte Carlo, which TRIQS repeats. Our own scripts run the loop, fit the self-energy, and derive gaps, masses and γ."}, "notes": ["Its times may leave out other runs that it had begun."], "caution": "Some of these results are doubtful; see the notes after them.", "structure": {"cell": {"a": 3.516, "c": 18.803}, "sites": [["Tl", "2a", 0, 0, 0], ["Ag", "2c", 0, 0.5, 0.25], ["Te", "4e", 0, 0, 0.3653]], "relaxed_in": "r²SCAN+rVV10", "starting_structure": "a calculated one from the Materials Project"}, "notes_on_the_results": {"notes": ["In PBEsol without spin, the d shell of Ag has under 0.15 states in the nearest 1.5 eV of the filled bands or of the empty ones. That is this method's cut-off, so it finds no open shell to correlate."], "on_the_method": {"caveats": ["This structure dates from 1964 and is doubtful: its published cell changes greatly when it is relaxed."]}}, "run_times": {"this_calculation": ["Quantum ESPRESSO, PBEsol ground state with its orbital projections (4 atoms): 9 s on 16 vCPUs (AMD EPYC)."]}}